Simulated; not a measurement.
{"material": "amorphous Si₀.₉Ca₀.₁O₁.₉ on 4H-SiC", "family": "amorphous insulators on GaN and silicon carbide", "design": {"channel": "4H-SiC", "host": "Si", "guest": "Ca", "share": 0.1, "nitrogen": 0}, "what": "one periodic stack of amorphous Si₀.₉Ca₀.₁O₁.₉ and 4H-SiC(0001), with two interfaces", "formula": "Ca4C120H24O84Si154", "method": "Quenched from the melt with the learned potential PET-MAD, and partly relaxed in r²SCAN with the channel's inner planes held. The barriers use this stack's line-up, HSE06 edges for the channel, and dielectric-dependent PBE0 edges for the vibrating glass. The channel is two mirrored halves, whose backs are capped with hydrogen and face each other across a gap.", "check_against_measurements": {"summary": "Barriers for holes were compared with 18 photoemission values from three groups, mostly of simple oxides on GaN. A change of insulator within one group's values was 0.63 eV off, against 1.03 eV for predicting no change, but among the metal oxides alone it was hardly better than predicting no change. Barriers for electrons failed the same check (1.6 eV off, no better than no change), and oxynitrides, the interface's own dipole and the other properties are unchecked.", "properties": {"barrier for holes": {"bar": "missed, with an error in a change of 0.63 eV, where 0.5 was allowed and predicting no change gives 1.03", "least_change_taken_as_resolved": "0.65 eV"}}, "failed": {"barrier for electrons": "an error in a change of 1.63 eV, against a bar of 0.50 and 1.60 for predicting no change"}}, "known_limit": "Against 12 measured cases on GaN and SiC, ten of this method's conduction edges were within about 0.8 eV, as often high as low. MgO's was about 3 eV too low, and that of an oxide of Al and Ti 1.5 eV too high. So a change in the barrier for electrons between insulators was no better than predicting none.", "caveats": ["By our own rule, a cell is partly crystallised if its cations' strongest Bragg peak is over half a perfect crystal's. Glassy ones have 0.15 to 0.4 of it, and some lie between.", "The hybrid's gaps of these glasses can miss those of real films by about 2 eV either way. Silica's is 9.9 eV against a measured 8.9 (Afanas'ev and Stesmans, 2000), and MgO's barriers on GaN are 2.3 eV for holes and 0.1 for electrons, against a measured 1.2 and 2.8 (Supardan and colleagues, 2019)."], "against_photoemission": "This very pair wasn't compared. In the check's SiO₂ on 4H-SiC, the insulator's conduction edge over the channel's valence edge is 0.13 eV above one group's measured value, and the barrier for holes is 0.88 eV above one group's measured value. This design may miss by another amount.", "quench_ps": 13.8, "partly_crystallised": false, "strongest_bragg_peak_of_the_cations": 0.197, "barriers_ev": {"electrons": 4.348, "holes": 1.178}, "r2scan_gap_at_one_k_point_ev": 0.065, "largest_force_left_ev_angstrom": 0.07, "structure_from_learned_potential": {"lattice_angstrom": [[9.228, 5.328, 0.0], [-9.228, 5.328, 0.0], [0.0, 0.0, 46.861]], "sites_fractional": [["Si", 0.9941, 0.5032, 0.5863], ["Si", 0.1611, 0.8349, 0.5862], ["Si", 0.9999, 0.004, 0.583], ["Si", 0.1683, 0.3348, 0.5853], ["Si", 0.3239, 0.6593, 0.5866], ["Si", 0.3242, 0.1647, 0.5872], ["Si", 0.5, 0.5058, 0.5842], ["Si", 0.6667, 0.836, 0.5835], ["Si", 0.4949, 0.9992, 0.5772], ["Si", 0.6628, 0.3306, 0.5849], ["Si", 0.8242, 0.6628, 0.5848], ["Si", 0.8281, 0.1628, 0.5852], ["C", 0.1631, 0.6685, 0.5728], ["C", 0.3287, 0.0008, 0.5717], ["C", 0.1664, 0.1697, 0.5704], ["C", 0.3321, 0.5016, 0.5709], ["C", 0.4937, 0.83, 0.5725], ["C", 0.4953, 0.3323, 0.5733], ["C", 0.6645, 0.67, 0.5702], ["C", 0.8319, 0.0017, 0.5705], ["C", 0.6638, 0.1653, 0.5706], ["C", 0.8279, 0.4978, 0.5713], ["C", 0.9947, 0.8311, 0.5718], ["C", 0.9963, 0.3338, 0.5736], ["Si", 0.1656, 0.6667, 0.5318], ["Si", 0.3318, 0.0003, 0.5306], ["Si", 0.1673, 0.1681, 0.5309], ["Si", 0.3329, 0.5001, 0.5311], ["Si", 0.4983, 0.8315, 0.5306], ["Si", 0.4985, 0.3331, 0.5318], ["Si", 0.6668, 0.6674, 0.5305], ["Si", 0.8338, 0.0005, 0.5306], ["Si", 0.6669, 0.1671, 0.5301], ["Si", 0.8326, 0.4998, 0.5312], ["Si", 0.9987, 0.8321, 0.5313], ["Si", 0.9995, 0.3335, 0.532], ["C", 0.1667, 0.5, 0.5177], ["C", 0.3333, 0.8333, 0.5177], ["C", 0.1667, 1.0, 0.5177], ["C", 0.3333, 0.3333, 0.5177], ["C", 0.5, 0.6667, 0.5177], ["C", 0.5, 0.1667, 0.5177], ["C", 0.6667, 0.5, 0.5177], ["C", 0.8333, 0.8333, 0.5177], ["C", 0.6667, 1.0, 0.5177], ["C", 0.8333, 0.3333, 0.5177], ["C", 0.0, 0.6667, 0.5177], ["C", 0.0, 0.1667, 0.5177], ["Si", 0.1667, 0.5, 0.4773], ["Si", 0.3333, 0.8333, 0.4773], ["Si", 0.1667, 1.0, 0.4773], ["Si", 0.3333, 0.3333, 0.4773], ["Si", 0.5, 0.6667, 0.4773], ["Si", 0.5, 0.1667, 0.4773], ["Si", 0.6667, 0.5, 0.4773], ["Si", 0.8333, 0.8333, 0.4773], ["Si", 0.6667, 1.0, 0.4773], ["Si", 0.8333, 0.3333, 0.4773], ["Si", 0.0, 0.6667, 0.4773], ["Si", 0.0, 0.1667, 0.4773], ["C", 0.1667, 0.6667, 0.4639], ["C", 0.3333, 0.0, 0.4639], ["C", 0.1667, 0.1667, 0.4639], ["C", 0.3333, 0.5, 0.4639], ["C", 0.5, 0.8333, 0.4639], ["C", 0.5, 0.3333, 0.4639], ["C", 0.6667, 0.6667, 0.4639], ["C", 0.8333, 0.0, 0.4639], ["C", 0.6667, 0.1667, 0.4639], ["C", 0.8333, 0.5, 0.4639], ["C", 0.0, 0.8333, 0.4639], ["C", 0.0, 0.3333, 0.4639], ["Si", 0.1667, 0.6667, 0.4236], ["Si", 0.3333, 0.0, 0.4236], ["Si", 0.1667, 0.1667, 0.4236], ["Si", 0.3333, 0.5, 0.4236], ["Si", 0.5, 0.8333, 0.4236], ["Si", 0.5, 0.3333, 0.4236], ["Si", 0.6667, 0.6667, 0.4236], ["Si", 0.8333, 0.0, 0.4236], ["Si", 0.6667, 0.1667, 0.4236], ["Si", 0.8333, 0.5, 0.4236], ["Si", 0.0, 0.8333, 0.4236], ["Si", 0.0, 0.3333, 0.4236], ["C", 1.0, 0.5, 0.4103], ["C", 0.1667, 0.8333, 0.4103], ["C", 0.0, 0.0, 0.4103], ["C", 0.1667, 0.3333, 0.4103], ["C", 0.3333, 0.6667, 0.4103], ["C", 0.3333, 0.1667, 0.4103], ["C", 0.5, 0.5, 0.4103], ["C", 0.6667, 0.8333, 0.4103], ["C", 0.5, 1.0, 0.4103], ["C", 0.6667, 0.3333, 0.4103], ["C", 0.8333, 0.6667, 0.4103], ["C", 0.8333, 0.1667, 0.4103], ["Si", 1.0, 0.5, 0.3699], ["Si", 0.1667, 0.8333, 0.3699], ["Si", 0.0, 0.0, 0.3699], ["Si", 0.1667, 0.3333, 0.3699], ["Si", 0.3333, 0.6667, 0.3699], ["Si", 0.3333, 0.1667, 0.3699], ["Si", 0.5, 0.5, 0.3699], ["Si", 0.6667, 0.8333, 0.3699], ["Si", 0.5, 1.0, 0.3699], ["Si", 0.6667, 0.3333, 0.3699], ["Si", 0.8333, 0.6667, 0.3699], ["Si", 0.8333, 0.1667, 0.3699], ["C", 0.1667, 0.6667, 0.3564], ["C", 0.3333, 0.0, 0.3564], ["C", 0.1667, 0.1667, 0.3564], ["C", 0.3333, 0.5, 0.3564], ["C", 0.5, 0.8333, 0.3564], ["C", 0.5, 0.3333, 0.3564], ["C", 0.6667, 0.6667, 0.3564], ["C", 0.8333, 0.0, 0.3564], ["C", 0.6667, 0.1667, 0.3564], ["C", 0.8333, 0.5, 0.3564], ["C", 0.0, 0.8333, 0.3564], ["C", 0.0, 0.3333, 0.3564], ["H", 0.1667, 0.6667, 0.3336], ["H", 0.3333, 0.0, 0.3336], ["H", 0.1667, 0.1667, 0.3336], ["H", 0.3333, 0.5, 0.3336], ["H", 0.5, 0.8333, 0.3336], ["H", 0.5, 0.3333, 0.3336], ["H", 0.6667, 0.6667, 0.3336], ["H", 0.8333, 0.0, 0.3336], ["H", 0.6667, 0.1667, 0.3336], ["H", 0.8333, 0.5, 0.3336], ["H", 0.0, 0.8333, 0.3336], ["H", 0.0, 0.3333, 0.3336], ["Si", 0.0076, 0.5098, 0.9991], ["Si", 0.1704, 0.8384, 0.0015], ["Si", 0.0023, 0.9996, 0.0004], ["Si", 0.1698, 0.3361, 0.0068], ["Si", 0.3393, 0.6734, 0.0009], ["Si", 0.3411, 0.1709, 0.9999], ["Si", 0.5046, 0.4974, 0.9987], ["Si", 0.667, 0.8351, 0.0006], ["Si", 0.5036, 0.9993, 0.0006], ["Si", 0.6733, 0.3357, 0.0011], ["Si", 0.8427, 0.675, 0.9993], ["Si", 0.8377, 0.1683, 0.9988], ["C", 0.1719, 0.671, 0.0136], ["C", 0.3385, 0.0045, 0.0133], ["C", 0.1704, 0.1686, 0.0128], ["C", 0.3384, 0.5027, 0.0125], ["C", 0.5031, 0.8351, 0.0154], ["C", 0.505, 0.3352, 0.0138], ["C", 0.6696, 0.6668, 0.0118], ["C", 0.8369, 0.0024, 0.0127], ["C", 0.6717, 0.1673, 0.0131], ["C", 0.8397, 0.5057, 0.0128], ["C", 0.0039, 0.8373, 0.0152], ["C", 0.0028, 0.338, 0.0125], ["Si", 0.1673, 0.6677, 0.0539], ["Si", 0.3346, 0.001, 0.0538], ["Si", 0.1671, 0.1662, 0.0543], ["Si", 0.3349, 0.501, 0.0542], ["Si", 0.5004, 0.8339, 0.0546], ["Si", 0.5012, 0.3337, 0.0539], ["Si", 0.6673, 0.6663, 0.0532], ["Si", 0.8333, 0.0, 0.0535], ["Si", 0.6673, 0.1661, 0.0536], ["Si", 0.8347, 0.5017, 0.0535], ["Si", 1.0, 0.8335, 0.0544], ["Si", 0.9997, 0.3341, 0.0541], ["C", 0.1667, 0.5, 0.067], ["C", 0.3333, 0.8333, 0.067], ["C", 0.1667, 1.0, 0.067], ["C", 0.3333, 0.3333, 0.067], ["C", 0.5, 0.6667, 0.067], ["C", 0.5, 0.1667, 0.067], ["C", 0.6667, 0.5, 0.067], ["C", 0.8333, 0.8333, 0.067], ["C", 0.6667, 1.0, 0.067], ["C", 0.8333, 0.3333, 0.067], ["C", 0.0, 0.6667, 0.067], ["C", 0.0, 0.1667, 0.067], ["Si", 0.1667, 0.5, 0.1075], ["Si", 0.3333, 0.8333, 0.1075], ["Si", 0.1667, 1.0, 0.1075], ["Si", 0.3333, 0.3333, 0.1075], ["Si", 0.5, 0.6667, 0.1075], ["Si", 0.5, 0.1667, 0.1075], ["Si", 0.6667, 0.5, 0.1075], ["Si", 0.8333, 0.8333, 0.1075], ["Si", 0.6667, 1.0, 0.1075], ["Si", 0.8333, 0.3333, 0.1075], ["Si", 0.0, 0.6667, 0.1075], ["Si", 0.0, 0.1667, 0.1075], ["C", 0.1667, 0.6667, 0.1209], ["C", 0.3333, 0.0, 0.1209], ["C", 0.1667, 0.1667, 0.1209], ["C", 0.3333, 0.5, 0.1209], ["C", 0.5, 0.8333, 0.1209], ["C", 0.5, 0.3333, 0.1209], ["C", 0.6667, 0.6667, 0.1209], ["C", 0.8333, 0.0, 0.1209], ["C", 0.6667, 0.1667, 0.1209], ["C", 0.8333, 0.5, 0.1209], ["C", 0.0, 0.8333, 0.1209], ["C", 0.0, 0.3333, 0.1209], ["Si", 0.1667, 0.6667, 0.1612], ["Si", 0.3333, 0.0, 0.1612], ["Si", 0.1667, 0.1667, 0.1612], ["Si", 0.3333, 0.5, 0.1612], ["Si", 0.5, 0.8333, 0.1612], ["Si", 0.5, 0.3333, 0.1612], ["Si", 0.6667, 0.6667, 0.1612], ["Si", 0.8333, 0.0, 0.1612], ["Si", 0.6667, 0.1667, 0.1612], ["Si", 0.8333, 0.5, 0.1612], ["Si", 0.0, 0.8333, 0.1612], ["Si", 0.0, 0.3333, 0.1612], ["C", 1.0, 0.5, 0.1745], ["C", 0.1667, 0.8333, 0.1745], ["C", 0.0, 0.0, 0.1745], ["C", 0.1667, 0.3333, 0.1745], ["C", 0.3333, 0.6667, 0.1745], ["C", 0.3333, 0.1667, 0.1745], ["C", 0.5, 0.5, 0.1745], ["C", 0.6667, 0.8333, 0.1745], ["C", 0.5, 1.0, 0.1745], ["C", 0.6667, 0.3333, 0.1745], ["C", 0.8333, 0.6667, 0.1745], ["C", 0.8333, 0.1667, 0.1745], ["Si", 1.0, 0.5, 0.2149], ["Si", 0.1667, 0.8333, 0.2149], ["Si", 0.0, 0.0, 0.2149], ["Si", 0.1667, 0.3333, 0.2149], ["Si", 0.3333, 0.6667, 0.2149], ["Si", 0.3333, 0.1667, 0.2149], ["Si", 0.5, 0.5, 0.2149], ["Si", 0.6667, 0.8333, 0.2149], ["Si", 0.5, 1.0, 0.2149], ["Si", 0.6667, 0.3333, 0.2149], ["Si", 0.8333, 0.6667, 0.2149], ["Si", 0.8333, 0.1667, 0.2149], ["C", 0.1667, 0.6667, 0.2284], ["C", 0.3333, 0.0, 0.2284], ["C", 0.1667, 0.1667, 0.2284], ["C", 0.3333, 0.5, 0.2284], ["C", 0.5, 0.8333, 0.2284], ["C", 0.5, 0.3333, 0.2284], ["C", 0.6667, 0.6667, 0.2284], ["C", 0.8333, 0.0, 0.2284], ["C", 0.6667, 0.1667, 0.2284], ["C", 0.8333, 0.5, 0.2284], ["C", 0.0, 0.8333, 0.2284], ["C", 0.0, 0.3333, 0.2284], ["H", 0.1667, 0.6667, 0.2512], ["H", 0.3333, 0.0, 0.2512], ["H", 0.1667, 0.1667, 0.2512], ["H", 0.3333, 0.5, 0.2512], ["H", 0.5, 0.8333, 0.2512], ["H", 0.5, 0.3333, 0.2512], ["H", 0.6667, 0.6667, 0.2512], ["H", 0.8333, 0.0, 0.2512], ["H", 0.6667, 0.1667, 0.2512], ["H", 0.8333, 0.5, 0.2512], ["H", 0.0, 0.8333, 0.2512], ["H", 0.0, 0.3333, 0.2512], ["O", 0.8431, 0.8482, 0.8574], ["O", 0.986, 0.5214, 0.6204], ["Si", 0.3534, 0.5947, 0.8521], ["O", 0.659, 0.1711, 0.8057], ["O", 0.1329, 0.8728, 0.7106], ["Si", 0.5835, 0.0031, 0.7437], ["Si", 0.2902, 0.624, 0.7916], ["O", 0.0027, 0.3685, 0.9218], ["O", 0.3333, 0.8712, 0.6815], ["O", 0.7185, 0.7221, 0.7619], ["Si", 0.0209, 0.8513, 0.9521], ["O", 0.8315, 0.995, 0.6616], ["O", 0.3552, 0.1604, 0.8536], ["O", 0.4946, 0.6953, 0.8686], ["Si", 0.2544, 0.4895, 0.6425], ["Si", 0.0997, 0.0332, 0.8058], ["Ca", 0.1186, 0.2455, 0.8899], ["Si", 0.6679, 0.3208, 0.6533], ["O", 0.8572, 0.1808, 0.9645], ["O", 0.0174, 0.0216, 0.6171], ["O", 0.3077, 0.6349, 0.6211], ["O", 0.5399, 0.3288, 0.9229], ["O", 0.7363, 0.5485, 0.8001], ["O", 0.1968, 0.2017, 0.8187], ["O", 0.5563, 0.0489, 0.7122], ["O", 0.9515, 0.692, 0.8772], ["Si", 0.5012, 0.8345, 0.9519], ["O", 0.1738, 0.1339, 0.7187], ["Si", 0.6895, 0.3381, 0.9325], ["O", 0.994, 0.4399, 0.7569], ["O", 0.6503, 0.4564, 0.7489], ["O", 0.9184, 0.9098, 0.7018], ["Si", 0.6542, 0.5877, 0.6409], ["O", 0.4931, 0.5681, 0.7311], ["Si", 0.4969, 0.0116, 0.6801], ["O", 0.6678, 0.8497, 0.618], ["O", 0.7142, 0.2064, 0.9223], ["O", 0.7968, 0.1364, 0.6195], ["O", 0.6946, 0.7091, 0.6653], ["O", 0.4308, 0.194, 0.8001], ["O", 0.1743, 0.0574, 0.6684], ["Si", 0.7648, 0.5976, 0.7665], ["O", 0.3591, 0.6892, 0.9664], ["Si", 0.864, 0.204, 0.9296], ["Si", 0.4109, 0.3223, 0.9431], ["Si", 0.046, 0.3427, 0.7744], ["O", 0.4669, 0.9969, 0.7683], ["O", 0.9312, 0.9598, 0.8087], ["O", 0.1923, 0.6881, 0.7784], ["O", 0.6511, 0.7221, 0.8204], ["Si", 0.0003, 0.5165, 0.9301], ["O", 0.3572, 0.3181, 0.7568], ["O", 0.4901, 0.472, 0.964], ["O", 0.7057, 0.9516, 0.7971], ["Si", 0.9942, 0.5048, 0.655], ["O", 0.1177, 0.6608, 0.9136], ["O", 0.4066, 0.9698, 0.8268], ["O", 0.2353, 0.8882, 0.8755], ["Si", 0.1746, 0.7623, 0.6962], ["O", 0.0615, 0.8746, 0.9189], ["O", 0.1497, 0.9377, 0.8251], ["O", 0.4451, 0.6747, 0.7777], ["O", 0.8306, 0.383, 0.6652], ["Si", 0.0655, 0.6141, 0.7538], ["Si", 0.0961, 0.7813, 0.895], ["Ca", 0.4843, 0.5891, 0.9094], ["Si", 0.2871, 0.9849, 0.8459], ["O", 0.0596, 0.6556, 0.6724], ["O", 0.1065, 0.4494, 0.6599], ["O", 0.4661, 0.4341, 0.826], ["O", 0.6644, 0.3051, 0.6187], ["O", 0.2942, 0.1362, 0.6212], ["O", 0.7224, 0.7012, 0.9035], ["O", 0.47, 0.3212, 0.7072], ["Si", 0.3687, 0.2576, 0.8243], ["O", 0.6782, 0.3341, 0.9671], ["O", 0.0118, 0.9887, 0.9657], ["O", 0.2433, 0.452, 0.8677], ["O", 0.698, 0.555, 0.8558], ["O", 0.8741, 0.7065, 0.9648], ["O", 0.9342, 0.6505, 0.758], ["Si", 0.7745, 0.9002, 0.8256], ["O", 0.9685, 0.8399, 0.6528], ["O", 0.1563, 0.6619, 0.7237], ["O", 0.4999, 0.9765, 0.966], ["O", 0.5176, 0.5311, 0.6186], ["Si", 0.5626, 0.7064, 0.7523], ["O", 0.8367, 0.4852, 0.924], ["Si", 0.1945, 0.1889, 0.7513], ["O", 0.5361, 0.1715, 0.6665], ["Si", 0.7629, 0.1194, 0.7905], ["O", 0.1919, 0.3502, 0.6194], ["O", 0.1489, 0.0513, 0.7726], ["O", 0.9275, 0.2415, 0.7977], ["Si", 0.4933, 0.4136, 0.7343], ["O", 0.7597, 0.0143, 0.8464], ["O", 0.2994, 0.3373, 0.9234], ["Si", 0.1177, 0.9748, 0.6367], ["Si", 0.4885, 0.0781, 0.7994], ["O", 0.0775, 0.2421, 0.7538], ["O", 0.5036, 0.8151, 0.9192], ["O", 0.7916, 0.637, 0.6189], ["Si", 0.7181, 0.9896, 0.6391], ["O", 0.8936, 0.098, 0.9116], ["O", 0.3459, 0.1847, 0.9652], ["O", 0.163, 0.8623, 0.6203], ["O", 0.6456, 0.8367, 0.9664], ["Ca", 0.6986, 0.9092, 0.8873], ["Si", 0.0946, 0.9911, 0.7], ["Si", 0.6408, 0.5678, 0.8246], ["O", 0.74, 0.1236, 0.7558], ["Ca", 0.3657, 0.2914, 0.6681], ["O", 0.3681, 0.4959, 0.664], ["Si", 0.8486, 0.8569, 0.6704], ["Si", 0.8023, 0.7009, 0.8744], ["O", 0.0223, 0.5247, 0.9648], ["O", 0.3136, 0.6607, 0.8257], ["O", 0.1571, 0.8448, 0.9671], ["O", 0.5774, 0.966, 0.656], ["O", 0.1945, 0.4497, 0.791], ["O", 0.5791, 0.8512, 0.7376], ["O", 0.6219, 0.4429, 0.6581]]}, "structure_after_r2scan": {"lattice_angstrom": [[9.228, 5.328, 0.0], [-9.228, 5.328, 0.0], [0.0, 0.0, 46.861]], "sites_fractional": [["Si", 0.9933, 0.4999, 0.5861], ["Si", 0.1608, 0.8314, 0.5857], ["Si", 0.9994, 0.001, 0.5832], ["Si", 0.1674, 0.3316, 0.585], ["Si", 0.3227, 0.6555, 0.5866], ["Si", 0.3236, 0.162, 0.5872], ["Si", 0.4988, 0.5031, 0.5841], ["Si", 0.6667, 0.8327, 0.5835], ["Si", 0.4949, 0.9971, 0.5776], ["Si", 0.6617, 0.3271, 0.5851], ["Si", 0.8226, 0.6585, 0.5849], ["Si", 0.8275, 0.1592, 0.5852], ["C", 0.1626, 0.6653, 0.5726], ["C", 0.3288, 0.9983, 0.5715], ["C", 0.1654, 0.1668, 0.5703], ["C", 0.3312, 0.4986, 0.5707], ["C", 0.4932, 0.8275, 0.5727], ["C", 0.495, 0.3302, 0.5733], ["C", 0.6639, 0.6671, 0.57], ["C", 0.8317, 0.9988, 0.5704], ["C", 0.6638, 0.163, 0.5705], ["C", 0.8273, 0.4947, 0.5713], ["C", 0.9934, 0.8279, 0.5718], ["C", 0.9956, 0.3311, 0.5735], ["Si", 0.1655, 0.6661, 0.5319], ["Si", 0.3321, 0.0, 0.5306], ["Si", 0.1673, 0.1677, 0.531], ["Si", 0.3327, 0.4996, 0.5311], ["Si", 0.4982, 0.8313, 0.5308], ["Si", 0.4984, 0.3327, 0.532], ["Si", 0.6669, 0.6671, 0.5307], ["Si", 0.8339, 0.0001, 0.5308], ["Si", 0.6669, 0.1667, 0.5302], ["Si", 0.8323, 0.4993, 0.5314], ["Si", 0.9982, 0.8313, 0.5315], ["Si", 0.9992, 0.3327, 0.5321], ["C", 0.1667, 0.5, 0.5177], ["C", 0.3333, 0.8333, 0.5177], ["C", 0.1667, 1.0, 0.5177], ["C", 0.3333, 0.3333, 0.5177], ["C", 0.5, 0.6667, 0.5177], ["C", 0.5, 0.1667, 0.5177], ["C", 0.6667, 0.5, 0.5177], ["C", 0.8333, 0.8333, 0.5177], ["C", 0.6667, 1.0, 0.5177], ["C", 0.8333, 0.3333, 0.5177], ["C", 0.0, 0.6667, 0.5177], ["C", 0.0, 0.1667, 0.5177], ["Si", 0.1667, 0.5, 0.4773], ["Si", 0.3333, 0.8333, 0.4773], ["Si", 0.1667, 1.0, 0.4773], ["Si", 0.3333, 0.3333, 0.4773], ["Si", 0.5, 0.6667, 0.4773], ["Si", 0.5, 0.1667, 0.4773], ["Si", 0.6667, 0.5, 0.4773], ["Si", 0.8333, 0.8333, 0.4773], ["Si", 0.6667, 1.0, 0.4773], ["Si", 0.8333, 0.3333, 0.4773], ["Si", 0.0, 0.6667, 0.4773], ["Si", 0.0, 0.1667, 0.4773], ["C", 0.1667, 0.6667, 0.4639], ["C", 0.3333, 0.0, 0.4639], ["C", 0.1667, 0.1667, 0.4639], ["C", 0.3333, 0.5, 0.4639], ["C", 0.5, 0.8333, 0.4639], ["C", 0.5, 0.3333, 0.4639], ["C", 0.6667, 0.6667, 0.4639], ["C", 0.8333, 0.0, 0.4639], ["C", 0.6667, 0.1667, 0.4639], ["C", 0.8333, 0.5, 0.4639], ["C", 0.0, 0.8333, 0.4639], ["C", 0.0, 0.3333, 0.4639], ["Si", 0.1667, 0.6667, 0.4236], ["Si", 0.3333, 0.0, 0.4236], ["Si", 0.1667, 0.1667, 0.4236], ["Si", 0.3333, 0.5, 0.4236], ["Si", 0.5, 0.8333, 0.4236], ["Si", 0.5, 0.3333, 0.4236], ["Si", 0.6667, 0.6667, 0.4236], ["Si", 0.8333, 0.0, 0.4236], ["Si", 0.6667, 0.1667, 0.4236], ["Si", 0.8333, 0.5, 0.4236], ["Si", 0.0, 0.8333, 0.4236], ["Si", 0.0, 0.3333, 0.4236], ["C", 1.0, 0.5, 0.4103], ["C", 0.1667, 0.8333, 0.4103], ["C", 0.0, 0.0, 0.4103], ["C", 0.1667, 0.3333, 0.4103], ["C", 0.3333, 0.6667, 0.4103], ["C", 0.3333, 0.1667, 0.4103], ["C", 0.5, 0.5, 0.4103], ["C", 0.6667, 0.8333, 0.4103], ["C", 0.5, 1.0, 0.4103], ["C", 0.6667, 0.3333, 0.4103], ["C", 0.8333, 0.6667, 0.4103], ["C", 0.8333, 0.1667, 0.4103], ["Si", 1.0, 0.5, 0.3699], ["Si", 0.1667, 0.8333, 0.3699], ["Si", 0.0, 0.0, 0.3699], ["Si", 0.1667, 0.3333, 0.3699], ["Si", 0.3333, 0.6667, 0.3699], ["Si", 0.3333, 0.1667, 0.3699], ["Si", 0.5, 0.5, 0.3699], ["Si", 0.6667, 0.8333, 0.3699], ["Si", 0.5, 1.0, 0.3699], ["Si", 0.6667, 0.3333, 0.3699], ["Si", 0.8333, 0.6667, 0.3699], ["Si", 0.8333, 0.1667, 0.3699], ["C", 0.1667, 0.6667, 0.3564], ["C", 0.3333, 0.0, 0.3564], ["C", 0.1667, 0.1667, 0.3564], ["C", 0.3333, 0.5, 0.3564], ["C", 0.5, 0.8333, 0.3564], ["C", 0.5, 0.3333, 0.3564], ["C", 0.6667, 0.6667, 0.3564], ["C", 0.8333, 0.0, 0.3564], ["C", 0.6667, 0.1667, 0.3564], ["C", 0.8333, 0.5, 0.3564], ["C", 0.0, 0.8333, 0.3564], ["C", 0.0, 0.3333, 0.3564], ["H", 0.1667, 0.6667, 0.3336], ["H", 0.3333, 0.0, 0.3336], ["H", 0.1667, 0.1667, 0.3336], ["H", 0.3333, 0.5, 0.3336], ["H", 0.5, 0.8333, 0.3336], ["H", 0.5, 0.3333, 0.3336], ["H", 0.6667, 0.6667, 0.3336], ["H", 0.8333, 0.0, 0.3336], ["H", 0.6667, 0.1667, 0.3336], ["H", 0.8333, 0.5, 0.3336], ["H", 0.0, 0.8333, 0.3336], ["H", 0.0, 0.3333, 0.3336], ["Si", 0.0058, 0.5067, 0.9993], ["Si", 0.1696, 0.8365, 0.0012], ["Si", 0.0022, 0.9987, 0.0002], ["Si", 0.1687, 0.335, 0.0049], ["Si", 0.3389, 0.672, 0.0006], ["Si", 0.3394, 0.1695, 0.9997], ["Si", 0.503, 0.4964, 0.9986], ["Si", 0.6668, 0.8346, 0.0004], ["Si", 0.5028, 0.9986, 0.0003], ["Si", 0.6716, 0.3341, 0.0008], ["Si", 0.8415, 0.6733, 0.9991], ["Si", 0.8373, 0.1675, 0.9988], ["C", 0.171, 0.6694, 0.0135], ["C", 0.3376, 0.003, 0.0131], ["C", 0.1696, 0.1669, 0.0129], ["C", 0.3383, 0.5025, 0.0126], ["C", 0.5028, 0.8346, 0.0153], ["C", 0.5041, 0.3341, 0.0138], ["C", 0.6691, 0.6662, 0.0116], ["C", 0.8367, 0.0014, 0.0127], ["C", 0.6707, 0.1665, 0.013], ["C", 0.8379, 0.5039, 0.0127], ["C", 0.0033, 0.8357, 0.015], ["C", 0.0012, 0.3364, 0.0129], ["Si", 0.1673, 0.6674, 0.0537], ["Si", 0.3344, 0.0008, 0.0535], ["Si", 0.1669, 0.1664, 0.054], ["Si", 0.3343, 0.5004, 0.0538], ["Si", 0.5003, 0.8337, 0.0543], ["Si", 0.5009, 0.3335, 0.0537], ["Si", 0.667, 0.666, 0.0529], ["Si", 0.8334, 0.9999, 0.0533], ["Si", 0.6672, 0.1659, 0.0534], ["Si", 0.8344, 0.5014, 0.0533], ["Si", 0.9999, 0.8334, 0.0542], ["Si", 0.9999, 0.3338, 0.0538], ["C", 0.1667, 0.5, 0.067], ["C", 0.3333, 0.8333, 0.067], ["C", 0.1667, 1.0, 0.067], ["C", 0.3333, 0.3333, 0.067], ["C", 0.5, 0.6667, 0.067], ["C", 0.5, 0.1667, 0.067], ["C", 0.6667, 0.5, 0.067], ["C", 0.8333, 0.8333, 0.067], ["C", 0.6667, 1.0, 0.067], ["C", 0.8333, 0.3333, 0.067], ["C", 0.0, 0.6667, 0.067], ["C", 0.0, 0.1667, 0.067], ["Si", 0.1667, 0.5, 0.1075], ["Si", 0.3333, 0.8333, 0.1075], ["Si", 0.1667, 1.0, 0.1075], ["Si", 0.3333, 0.3333, 0.1075], ["Si", 0.5, 0.6667, 0.1075], ["Si", 0.5, 0.1667, 0.1075], ["Si", 0.6667, 0.5, 0.1075], ["Si", 0.8333, 0.8333, 0.1075], ["Si", 0.6667, 1.0, 0.1075], ["Si", 0.8333, 0.3333, 0.1075], ["Si", 0.0, 0.6667, 0.1075], ["Si", 0.0, 0.1667, 0.1075], ["C", 0.1667, 0.6667, 0.1209], ["C", 0.3333, 0.0, 0.1209], ["C", 0.1667, 0.1667, 0.1209], ["C", 0.3333, 0.5, 0.1209], ["C", 0.5, 0.8333, 0.1209], ["C", 0.5, 0.3333, 0.1209], ["C", 0.6667, 0.6667, 0.1209], ["C", 0.8333, 0.0, 0.1209], ["C", 0.6667, 0.1667, 0.1209], ["C", 0.8333, 0.5, 0.1209], ["C", 0.0, 0.8333, 0.1209], ["C", 0.0, 0.3333, 0.1209], ["Si", 0.1667, 0.6667, 0.1612], ["Si", 0.3333, 0.0, 0.1612], ["Si", 0.1667, 0.1667, 0.1612], ["Si", 0.3333, 0.5, 0.1612], ["Si", 0.5, 0.8333, 0.1612], ["Si", 0.5, 0.3333, 0.1612], ["Si", 0.6667, 0.6667, 0.1612], ["Si", 0.8333, 0.0, 0.1612], ["Si", 0.6667, 0.1667, 0.1612], ["Si", 0.8333, 0.5, 0.1612], ["Si", 0.0, 0.8333, 0.1612], ["Si", 0.0, 0.3333, 0.1612], ["C", 1.0, 0.5, 0.1745], ["C", 0.1667, 0.8333, 0.1745], ["C", 0.0, 0.0, 0.1745], ["C", 0.1667, 0.3333, 0.1745], ["C", 0.3333, 0.6667, 0.1745], ["C", 0.3333, 0.1667, 0.1745], ["C", 0.5, 0.5, 0.1745], ["C", 0.6667, 0.8333, 0.1745], ["C", 0.5, 1.0, 0.1745], ["C", 0.6667, 0.3333, 0.1745], ["C", 0.8333, 0.6667, 0.1745], ["C", 0.8333, 0.1667, 0.1745], ["Si", 1.0, 0.5, 0.2149], ["Si", 0.1667, 0.8333, 0.2149], ["Si", 0.0, 0.0, 0.2149], ["Si", 0.1667, 0.3333, 0.2149], ["Si", 0.3333, 0.6667, 0.2149], ["Si", 0.3333, 0.1667, 0.2149], ["Si", 0.5, 0.5, 0.2149], ["Si", 0.6667, 0.8333, 0.2149], ["Si", 0.5, 1.0, 0.2149], ["Si", 0.6667, 0.3333, 0.2149], ["Si", 0.8333, 0.6667, 0.2149], ["Si", 0.8333, 0.1667, 0.2149], ["C", 0.1667, 0.6667, 0.2284], ["C", 0.3333, 0.0, 0.2284], ["C", 0.1667, 0.1667, 0.2284], ["C", 0.3333, 0.5, 0.2284], ["C", 0.5, 0.8333, 0.2284], ["C", 0.5, 0.3333, 0.2284], ["C", 0.6667, 0.6667, 0.2284], ["C", 0.8333, 0.0, 0.2284], ["C", 0.6667, 0.1667, 0.2284], ["C", 0.8333, 0.5, 0.2284], ["C", 0.0, 0.8333, 0.2284], ["C", 0.0, 0.3333, 0.2284], ["H", 0.1667, 0.6667, 0.2512], ["H", 0.3333, 0.0, 0.2512], ["H", 0.1667, 0.1667, 0.2512], ["H", 0.3333, 0.5, 0.2512], ["H", 0.5, 0.8333, 0.2512], ["H", 0.5, 0.3333, 0.2512], ["H", 0.6667, 0.6667, 0.2512], ["H", 0.8333, 0.0, 0.2512], ["H", 0.6667, 0.1667, 0.2512], ["H", 0.8333, 0.5, 0.2512], ["H", 0.0, 0.8333, 0.2512], ["H", 0.0, 0.3333, 0.2512], ["O", 0.8393, 0.834, 0.8579], ["O", 0.984, 0.5163, 0.6202], ["Si", 0.3528, 0.6, 0.8531], ["O", 0.6621, 0.1523, 0.8058], ["O", 0.1405, 0.8644, 0.711], ["Si", 0.5858, 0.985, 0.7439], ["Si", 0.2926, 0.6114, 0.7914], ["O", 0.0014, 0.364, 0.9218], ["O", 0.3344, 0.857, 0.6811], ["O", 0.7233, 0.7075, 0.7629], ["Si", 0.0195, 0.8482, 0.9518], ["O", 0.8344, 0.9863, 0.6617], ["O", 0.3595, 0.1457, 0.8527], ["O", 0.4971, 0.6998, 0.8686], ["Si", 0.2518, 0.4817, 0.6423], ["Si", 0.1018, 0.0173, 0.8054], ["Ca", 0.1164, 0.249, 0.8903], ["Si", 0.6612, 0.3108, 0.6534], ["O", 0.8566, 0.1768, 0.9645], ["O", 0.0185, 0.0174, 0.6171], ["O", 0.3044, 0.6273, 0.6209], ["O", 0.538, 0.3251, 0.9227], ["O", 0.7499, 0.5419, 0.8021], ["O", 0.202, 0.1867, 0.8173], ["O", 0.5569, 0.0319, 0.7125], ["O", 0.9488, 0.682, 0.8778], ["Si", 0.502, 0.8342, 0.9518], ["O", 0.1812, 0.1263, 0.718], ["Si", 0.6873, 0.3337, 0.9324], ["O", 0.9962, 0.4256, 0.757], ["O", 0.6541, 0.44, 0.752], ["O", 0.923, 0.8975, 0.7016], ["Si", 0.6481, 0.5788, 0.6408], ["O", 0.4997, 0.5522, 0.7322], ["Si", 0.4975, 0.9992, 0.6804], ["O", 0.6708, 0.8445, 0.618], ["O", 0.7125, 0.2021, 0.9222], ["O", 0.7967, 0.1291, 0.6195], ["O", 0.6957, 0.7003, 0.6654], ["O", 0.4321, 0.1728, 0.7992], ["O", 0.1763, 0.0452, 0.6684], ["Si", 0.7709, 0.5847, 0.7683], ["O", 0.36, 0.6887, 0.9661], ["Si", 0.8618, 0.1995, 0.9297], ["Si", 0.4096, 0.3202, 0.943], ["Si", 0.0495, 0.3294, 0.7745], ["O", 0.4692, 0.9764, 0.7685], ["O", 0.9337, 0.9414, 0.8093], ["O", 0.1978, 0.6761, 0.7771], ["O", 0.651, 0.7057, 0.8208], ["Si", 0.998, 0.5112, 0.9304], ["O", 0.3612, 0.3013, 0.7574], ["O", 0.488, 0.4698, 0.9638], ["O", 0.7097, 0.9335, 0.7965], ["Si", 0.9911, 0.4981, 0.6547], ["O", 0.117, 0.6551, 0.9141], ["O", 0.4098, 0.9526, 0.8272], ["O", 0.2336, 0.8752, 0.8753], ["Si", 0.1759, 0.7501, 0.6962], ["O", 0.0596, 0.869, 0.9186], ["O", 0.1548, 0.9226, 0.8241], ["O", 0.4479, 0.6591, 0.7782], ["O", 0.8261, 0.3789, 0.6646], ["Si", 0.0673, 0.5992, 0.7536], ["Si", 0.0941, 0.7735, 0.8952], ["Ca", 0.4806, 0.5861, 0.9093], ["Si", 0.2899, 0.9703, 0.8455], ["O", 0.0594, 0.6499, 0.6718], ["O", 0.1019, 0.4403, 0.6592], ["O", 0.4731, 0.4153, 0.8246], ["O", 0.6595, 0.2945, 0.6187], ["O", 0.2926, 0.1301, 0.621], ["O", 0.7191, 0.6928, 0.9044], ["O", 0.4864, 0.3133, 0.7083], ["Si", 0.3734, 0.2404, 0.8231], ["O", 0.6759, 0.3305, 0.9668], ["O", 0.0112, 0.986, 0.9654], ["O", 0.2474, 0.4568, 0.869], ["O", 0.6929, 0.541, 0.8575], ["O", 0.8731, 0.7036, 0.9645], ["O", 0.9379, 0.6369, 0.7582], ["Si", 0.7759, 0.8833, 0.8257], ["O", 0.9683, 0.8321, 0.6515], ["O", 0.1524, 0.6439, 0.7228], ["O", 0.4997, 0.9758, 0.9657], ["O", 0.5144, 0.5309, 0.6183], ["Si", 0.5674, 0.6914, 0.7533], ["O", 0.8351, 0.4805, 0.9239], ["Si", 0.1978, 0.1761, 0.7513], ["O", 0.5338, 0.1587, 0.6667], ["Si", 0.766, 0.1014, 0.7904], ["O", 0.1914, 0.3446, 0.6191], ["O", 0.1447, 0.0342, 0.7716], ["O", 0.9312, 0.2231, 0.7973], ["Si", 0.5014, 0.399, 0.7361], ["O", 0.763, 0.003, 0.8454], ["O", 0.2989, 0.3351, 0.923], ["Si", 0.1199, 0.9697, 0.6364], ["Si", 0.4914, 0.0587, 0.7995], ["O", 0.0856, 0.2351, 0.753], ["O", 0.5064, 0.8157, 0.9191], ["O", 0.7849, 0.626, 0.6187], ["Si", 0.7212, 0.983, 0.6394], ["O", 0.8928, 0.0953, 0.9113], ["O", 0.345, 0.1827, 0.965], ["O", 0.1645, 0.8572, 0.6198], ["O", 0.6463, 0.8371, 0.9662], ["Ca", 0.7018, 0.9056, 0.8872], ["Si", 0.0989, 0.9799, 0.7002], ["Si", 0.6434, 0.5529, 0.8255], ["O", 0.7423, 0.1067, 0.7556], ["Ca", 0.3598, 0.283, 0.6723], ["O", 0.3644, 0.4864, 0.664], ["Si", 0.851, 0.8475, 0.6702], ["Si", 0.798, 0.6884, 0.8756], ["O", 0.0203, 0.5194, 0.965], ["O", 0.3114, 0.6536, 0.8253], ["O", 0.1558, 0.8422, 0.9667], ["O", 0.58, 0.9576, 0.6562], ["O", 0.1957, 0.4375, 0.7916], ["O", 0.5826, 0.8336, 0.7376], ["O", 0.6095, 0.4293, 0.657]]}, "definitions": "The barrier for holes is the channel's valence edge less the insulator's, and that for electrons is the insulator's conduction edge less the channel's. By our own rule, the glass's valence edge passes over one filled level for every 20 anions, which in oxides usually puts it 0.2 to 0.7 eV under the highest, and with nitrogen can put it further. Its conduction edge passes over up to as many empty levels that are spread over fewer than ten atoms.", "run_times": ["r²SCAN and HSE06 on the channel's crystal (8 atoms): 8 s on 16 vCPUs (Intel Xeon).", "melt, quench and vibrations of the glass with PET-MAD, 6 runs (116 atoms): 1,632 to 4,626 s each on 4 vCPUs (AMD EPYC, Intel Xeon).", "r²SCAN relaxation of the glass in the DFT code, 6 runs (116 atoms): 121 to 606 s each on 16 vCPUs (AMD EPYC, Intel Xeon).", "levels of the glass in the DFT code, once with HSE06 and twice with dielectric-dependent PBE0, 6 runs (116 atoms): 192 to 542 s each on 16 vCPUs (AMD EPYC, Intel Xeon).", "melt and quench of the insulator on the channel with PET-MAD, 10 runs (290 atoms): 1,148 to 2,183 s each on 16 vCPUs (AMD EPYC, Intel Xeon).", "r²SCAN relaxation of the stack in the DFT code, 10 runs (386 atoms): 177 to 336 s each on 16 vCPUs (AMD EPYC, Intel Xeon)."]}